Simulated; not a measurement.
{"formula": "YbFe2O4", "space_group": "R-3m", "property": "relaxed structure and ground state", "method": {"name": "revPBE+D3", "program": "dft", "in_general": "The crystal is relaxed with density functional theory in a plane-wave PAW code, using revPBE+D3, with spin. That is revPBE, a GGA functional, with the D3(BJ) correction for dispersion forces. DFT starts from a learned potential's guess (PET-MAD or PET-OMat) where that lies near the starting structure, and from the starting structure too where the guess goes far. A few collinear magnetic orders are tried wherever a moment survives, and the relaxation keeps the starting symmetry unless such an order lowers it. All this is at 0 K, for perfectly ordered crystals, without zero-point energy, spin–orbit coupling or a Hubbard U.", "caveats": ["The ground state's runs didn't search the filling of the open d or f shell, so a state of lower energy, perhaps with a gap, may have been missed."]}, "notes": ["Yb's 4f electrons are in the valence. Functionals often place such levels poorly, and we haven't tested revPBE+D3 on them."], "caution": "Some of these results are doubtful; see the notes after them.", "structure": {"cell": {"a": 3.428, "c": 25.462}, "sites": [["Yb", "3a", 0, 0, 0], ["Fe", "6c", 0, 0, 0.2152], ["O", "6c", 0, 0, 0.1297], ["O", "6c", 0, 0, 0.2893]], "relaxed_in": "revPBE+D3", "starting_structure": "a measured one from the Crystallography Open Database", "before_relaxation": {"space_group": "R-3m", "cell": {"a": 3.455, "c": 25.054}, "sites": [["Yb", "3a", 0, 0, 0], ["Fe", "6c", 0, 0, 0.215], ["O", "6c", 0, 0, 0.1292], ["O", "6c", 0, 0, 0.2925]]}}, "values": {"volume_Å3_per_atom": 12.34, "density_g_per_cm3": 6.7, "formation_energy_eV_per_atom": -1.79, "band_gap_eV": 0.0, "magnetic_order": "ferrimagnetic", "net_spin_moment_μB_per_formula_unit": 0.5, "largest_atomic_spin_moment_μB": 3.34}, "measured": ["Measured at an unlisted temperature: a = 3.455 Å and c = 25.054 Å (Kato et al., Zeitschrift für Kristallographie, 1975; COD 9008251). The relaxed volume is 0.1% larger. In the measured cell, the relaxed fractional coordinates put every atom within 0.08 Å of its measured place."], "notes_on_the_results": {"notes": ["Relaxed YbFe₂O₄: space group R-3m, 7 atoms in the primitive cell, 12.34 Å³ per atom, 6.70 g/cm³", "Neighbours: Yb has 6 O at 2.28 Å [YbO₆ octahedron, angles 82 to 98°]. Fe has 5 O (1 at 1.89, 3 at 2.00 and 1 at 2.18 Å) [FeO₅ trigonal bipyramid]. O1 has 4 Fe (3 at 2.00 and 1 at 2.18 Å). O2 has 1 Fe at 1.89 Å and 3 Yb at 2.28 Å. The shortest Fe–Fe distance is 3.16 Å, Yb–Yb 3.43 Å and Yb–Fe 3.60 Å.", "Formation energy: −1.790 eV per atom, from fcc Yb (space group Fm-3m), ferromagnetic bcc Fe (space group Im-3m) and O₂ molecules.", "D3's coefficients for Fe aren't steady in this crystal. As its lengths go from 85% to 102%, their change moves D3's energy by 101 meV per atom, by the program s-dftd3. In our tests of HSE06+D3, crystals in which it moved by over 8 meV per atom typically came out 2% larger in volume than in r²SCAN+rVV10, and others 3% smaller. So this cell and its energy may be false.", "Magnetism: ferrimagnetic, with a net moment of 0.50 μB per formula unit (μ₀M = 0.067 T). Spins are opposed in 2/3 of the Fe–Fe pairs at 3.16 Å and in 2/3 at 3.43 Å. The moments within atomic spheres, whose radii are about 0.4 of each atom's shortest bond and so grow with it, are Yb 0.47; Fe ±3.34; O1 ±0.02; O2 0.17 and −0.13 μB.", "This is the lowest state found from 17 collinear starts. On the structure relaxed from parallel spins, rougher runs with fewer k-points give the states these energies in meV per Fe, by the share of pairs that are opposed: 1/3 of Fe–Fe at 3.11 Å, 2/3 at 6.29 Å and 1/3 of Fe–Yb at 3.59 Å, −133; 1/3 of Fe–Fe at 3.11 Å, 1/3 at 6.29 Å and half of Fe–Yb at 3.59 Å, −131; this order (2/3 of Fe–Fe at 3.11 Å, 1/3 at 6.29 Å and half of Fe–Yb at 3.59 Å), −130; all of Fe–Fe at 3.11 Å, all at 6.29 Å and half of Fe–Yb at 3.59 Å, −12.6; parallel, 0. With each relaxed and with the full k-points, this state lies 154 meV per Fe below parallel spins. The order that is lowest in the list ends 4.5 meV per Fe above this one. The list leaves out further states, from −124 up.", "This order strains the crystal by up to 0.5% and shifts atoms by up to 0.07 Å, which is averaged out in the structure above. Before that averaging, half of Fe has 5 O at 1.89 to 2.16 Å and half has 5 O at 1.89 to 2.19 Å.", "Band gap (revPBE+D3): none, so it is a metal. The density of states at the Fermi level, averaged over about 0.1 eV, is 1.09 per eV per atom. Its spin polarisation is 64%, in favour of the minority spin. It isn't a half-metal: the majority spin has a gap of 0.20 eV, but the Fermi level lies 0.13 eV above it."], "on_the_method": {"caveats": ["D3's coefficients for Fe aren't steady in this crystal. As its lengths go from 85% to 102%, their change moves D3's energy by 101 meV per atom, by the program s-dftd3. In our tests of HSE06+D3, crystals in which it moved by over 8 meV per atom typically came out 2% larger in volume than in r²SCAN+rVV10, and others 3% smaller. So this cell and its energy may be false.", "D3's coefficients change steeply with this crystal's size, which may have given it a false cell, energy, modulus or magnetic order."]}}, "run_times": {"this_calculation": ["revPBE+D3 single point, 16 runs: from 3 s (7 atoms, 338 k-points, light settings) to 5.4 min (14 atoms, 169 k-points, spin-polarised, light settings) on 4 vCPUs, summing to 21 min.", "revPBE+D3 single point, 9 runs (spin-polarised): from 21 s (7 atoms, 338 k-points, light settings) to 6.7 min (14 atoms, 196 k-points, light settings) on 16 vCPUs (AMD EPYC), summing to 18 min.", "revPBE+D3 single point (14 atoms, 588 k-points, spin-polarised): 3.5 min on 32 vCPUs (AMD EPYC).", "revPBE+D3 relaxation, 3 runs (spin-polarised): from 35 s (7 atoms, 578 k-points, 9 steps) to 10 min (14 atoms, 225 k-points, 9 steps) on 16 vCPUs (AMD EPYC), summing to 13 min.", "revPBE+D3 relaxation (14 atoms, 588 k-points, spin-polarised, 9 steps): 36 min on 32 vCPUs (AMD EPYC).", "revPBE+D3 single point, with its SCF unconverged, 2 runs (14 atoms, 196 k-points, spin-polarised, light settings): 4.5 to 9.7 min each on 4 vCPUs.", "revPBE+D3 relaxation, with its SCF unconverged, 2 runs (14 atoms, spin-polarised): 94 s (588 k-points) and 1.9 min (225 k-points) on 16 vCPUs (AMD EPYC).", "revPBE+D3 single point with band energies, 2 runs (14 atoms, 588 k-points, spin-polarised): 6.7 min (bands at 52 k-points) and 6.9 min (bands at 341 k-points) on 16 vCPUs (AMD EPYC).", "s-dftd3, D3 dispersion energies at several volumes (7 atoms): 1 s on 4 vCPUs (AMD EPYC).", "Together these used 36 vCPU-hours."]}}